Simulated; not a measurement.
{"formula": "SrB4S7", "space_group": "Pmn2_1", "property": "surface energy and band edges", "of": {"face": "(1 1 0)", "termination": "B, with S at 0.11 Å beneath it as cut"}, "method": {"name": "r²SCAN on a slab, with HSE06 for the band edges that are marked so", "program": "dft", "known_error": "In our tests on ten faces, ionisation energies were on average 0.4 eV off in HSE06 and 0.8 in r²SCAN, and up to 1.1 and 1.7 too low (MgO), and seven faces' affinities 0.3 and 0.4 eV off on average, and up to 0.9 and 1.2; the surface energy is untested."}, "notes": ["The band edges are the crystal's own, and leave out the face's states in the gap.", "The cut breaks 7.9 B–S (1.91 to 1.95 Å) and 5.2 Sr–S (3.13 to 3.33 Å) bonds per nm², for the two new faces together.", "The slab is bare and stoichiometric. A learned potential (PET-OMat) chose its cut and starting positions, from which r²SCAN relaxed it, with its middle held. A reconstruction may have been missed.", "The remaining notes are on the crystal's structure and ground state.", "The gap in r²SCAN is typically 20 to 30% too narrow, by our tests."], "caution": "Some of these results are doubtful; see the notes after them.", "values": {"surface_energy_J_per_m2": 0.48, "ionisation_energy_eV": 6.34, "electron_affinity_eV": 3.12, "ionisation_energy_hse06_eV": 6.75, "electron_affinity_hse06_eV": 2.88, "gap_at_face_eV": 1.38, "filled_surface_states_above_valence_top_eV": 0.55, "empty_surface_states_below_conduction_bottom_eV": 1.29, "tensile_surface_stress_averaged_over_directions_N_per_m": 0.4, "outer_atoms_move_out_from_slab_middle_A": {"B": -0.44}}, "structure": {"cell": {"a": 13.227, "b": 5.511, "c": 5.321}, "sites": [["Sr", "2a", 0, 0.1918, 0], ["B", "4b", 0.1232, 0.6716, 0.4073], ["B", "4b", 0.248, 0.1755, 0.4263], ["S", "2a", 0, 0.8172, 0.5263], ["S", "4b", 0.1252, 0.337, 0.5013], ["S", "4b", 0.1259, 0.7137, 0.0487], ["S", "4b", 0.2392, 0.8418, 0.549]], "relaxed_in": "r²SCAN", "starting_structure": "a calculated one from the Alexandria database", "slab": {"atoms": 96, "thickness_A": 20.3, "surface_cell": {"a": 5.32, "b": 14.33, "gamma": 90.0}}}, "ground_state": {"method": "r²SCAN", "program": "dft", "energy_above_hull_meV_per_atom": 15, "magnetic_order": "none"}, "notes_on_the_results": {"notes": ["The face's states suggest that broken B–S bonds are left dangling, and a face that rebonds can have a far lower energy and other band edges.", "Another cut of this face gives 0.47 J/m²."]}, "run_times": {"this_property": ["The learned potential PET-OMat, first guess at the structure, which DFT may not use (24 atoms): 8 s on 4 vCPUs (AMD EPYC).", "The learned potential PET-OMat, screening and relaxations of candidate slabs, 4 runs: from 61 s (at most 128 atoms, 1 face) to 7.5 min (at most 128 atoms, 14 faces) on 16 vCPUs (AMD EPYC), summing to 12 min.", "r²SCAN relaxation in a fixed cell, 8 runs (cell with vacuum): from 15 s (24 atoms, 12 k-points, 6 steps) to 86 s (96 atoms, 8 k-points, 7 steps) on 16 vCPUs, summing to 7.0 min.", "r²SCAN single point, 11 runs (cell with vacuum): from 7 s (24 atoms, 16 k-points) to 58 s (72 atoms, 8 k-points) on 16 vCPUs, summing to 4.5 min.", "r²SCAN single point, 5 runs: from 16 s (24 atoms, 9 k-points, cell with vacuum) to 27 s (48 atoms, 3 k-points, cell with vacuum) on 4 vCPUs (AMD EPYC), summing to 99 s.", "r²SCAN single point with band energies, 4 runs (cell with vacuum): from 63 s (48 atoms, 16 k-points, bands at 38 k-points) to 2.8 min (96 atoms, 8 k-points, bands at 18 k-points) on 16 vCPUs (AMD EPYC), summing to 6.7 min.", "r²SCAN single point with band energies (24 atoms, 18 k-points, bands at 1 k-point): 15 s on 4 vCPUs (Intel Xeon).", "HSE06 single point with band energies (24 atoms, 18 k-points, bands at 6 k-points): 25 s on 16 vCPUs (AMD EPYC).", "HSE06 single point, 4 runs (cell with vacuum): from 24 s (24 atoms, 9 k-points) to 75 s (72 atoms, 3 k-points) on 16 vCPUs (AMD EPYC), summing to 3.6 min.", "Together these used 9.3 vCPU-hours.", "These runs were for 4 cuts of its faces together."]}}